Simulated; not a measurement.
{"material": "amorphous MgAl₂O₄", "defect": "Rh in place of Mg", "method": "These results are calculated by density functional theory, in the hybrid HSE06 unless a key names another functional. The film is modelled by 6 periodic cells, with no surface, which were chosen from 8 for a low energy and a wide gap. First the learned potential PET-MAD-S 1.6 quenched them from the melt at about 60 K/ps, with springs to keep hot anions from pairing. r²SCAN then aged each by keeping whichever of over 100 local disturbances lowered it, and r²SCAN+rVV10 relaxed it to zero stress. Plain r²SCAN then relaxed its atoms once more. Each site is a random Mg atom of a cell. The film only relaxes about the defect, and isn't melted or annealed with it, so an impurity that was there during growth may be bonded otherwise. Our plane-wave PAW DFT code relaxed each charge at fixed volume and spin, first in r²SCAN (500 eV) from distorted starts and from the neighbouring charges' structures, and then in HSE06 (450 eV) from the best of those, at the k-point (¼, ¼, ¼), with Γ too for the band edges. Spin–orbit coupling and zero-point motion are left out. Charged cells have Kumagai and Oba's correction, and vertical levels that of Gake et al., both in our own code, with the film's dielectric constants from perturbation theory in r²SCAN, at Γ in one to three of its cells.", "known_error": "In our tests, mostly on vacancies, H and main-group guests in oxides and nitrides, a site's thermodynamic level in HSE06 moved by 0.05 eV in VASP at the same structures (root mean square), by 0.2 in a cell four times as large, and by 0.2 with 60% more starts, which moved a mean of six sites by 0.1. Most hardly moved, and a few by 1 eV or more. Those starts moved HSE06's vertical levels by 0.4 eV, and formation energies in both HSE06 and r²SCAN by 0.2, apart from two sites in Si₃N₄. Where we compared them, HSE06's gaps of such cells lay from about 1.5 eV under measured ones (SiO₂ and AlN) to about 1 over (Nb₂O₅), so whether a level near an edge is in a real film's gap isn't settled.", "check_against_measurements": "In HSE06, eleven vertical levels in amorphous oxides were 0.9 eV from measured absorption, photoemission and detrapping energies (root mean square), which misses our bar of 0.6, though an absorption also has the attraction that these leave out. The error in a change was 1.2 eV, against 2.1 for predicting none. HSE06's thermodynamic levels in two silicate glasses failed against redox potentials in melts: under 80% of pairs were in order, and changes were worse than predicting none. A melt compensates each charge and these cells don't, and the errors follow the defect's charge, by about 1 eV for each unit.", "definitions": "A level is the Fermi level at which two relaxed charges are equal in energy, whatever barrier lies between them. A vertical level keeps the atoms of its first charge, and has no attraction between electron and hole. Each method's edges are its own highest filled and lowest empty levels of the same cell with nothing added. They can be tail states, and they and the film's own traps can lie on the miscoordinated atoms that a fast quench leaves. U is the level at which a charge gains an electron less that at which it loses one. It is given only at sites where every carrier is on or beside the defect, and the spin on the Rh changes in both steps with no bond between anions made or broken, so its mean needn't be the difference of the mean levels. A carrier counts as spread if under about half of it lies in a sphere of 15 atoms' volume. So small a cell can't hold a shallow, hydrogen-like state. A state with no unpaired electron is spin-restricted. Each method has its own state of each charge, which is the lowest that it found, except that one with a spread carrier has to be 0.7 eV lower to count, and one with a carrier trapped elsewhere 0.5 eV. Charges that weren't tried can be lower, as the film itself can trap further carriers. A bond is any contact within 0.45 Å of the covalent radii's sum that no third atom bridges at over 80°. Formation energies have the Fermi level at the method's own valence edge, and exchange atoms with fcc Rh and hcp Mg. They leave out what the glass itself gained, where undoing the defect shows a gain. If the Rh held all the change, its formal valence would be the charge plus 2. An atom's spin or share is that in its Voronoi cell.", "charges_tried": ["+2", "+1", "0", "−1"], "site": "4 of 6", "place_angstrom": [10.09, 9.68, 6.64], "bonds_of_the_Mg_that_was_there_in_r2scan": "O at 1.99, O at 2.08, O at 2.13, O at 2.18, O at 2.19 Å", "the_host_cells_atoms_by_number_of_bonds_in_r2scan": {"Al": {"4": 17, "5": 12, "6": 1}, "Mg": {"4": 2, "5": 10, "6": 3}, "O": {"3": 31, "4": 28, "5": 1}}, "structure_before_relaxing_made_from_the_r2scan_host": {"lattice_angstrom": [[10.444, 0.222, -0.094], [0.224, 10.214, -0.147], [-0.093, -0.145, 10.696]], "positions_angstrom": {"Al1": [1.56, 7.45, 5.1], "Al2": [9.04, 6.85, 1.68], "Al3": [9.81, 1.46, 1.77], "Al4": [3.2, 3.42, 0.84], "Al5": [8.44, 3.86, 2.87], "Al6": [8.09, 1.88, 8.45], "Al7": [9.81, 1.36, 4.62], "Al8": [7.35, 6.23, 4.12], "Al9": [9.14, 6.56, 6.67], "Al10": [1.12, 4.91, 5.64], "Al11": [6.88, 1.6, 2.47], "Al12": [9.56, 4.02, 7.74], "Al13": [4.34, 8.57, 5.95], "Al14": [4.89, 1.39, 5.29], "Al15": [9.99, 6.61, 9.59], "Al16": [1.63, 2.19, 6.66], "Al17": [5.8, 3.65, 0.7], "Al18": [0.41, 9.26, 9.66], "Al19": [5.21, 4.76, 3.37], "Al20": [2.48, 5.48, 3.13], "Al21": [4.63, 5.59, 9.39], "Al22": [2.87, 0.14, 8.32], "Al23": [5.43, 0.89, 10.17], "Al24": [9.54, 8.55, 4.09], "Al25": [2.09, 7.3, 8.08], "Al26": [6.61, 6.91, 7.16], "Al27": [8.11, 9.04, 8.88], "Al28": [4.19, 0.54, 2.51], "Al29": [6.11, 6.61, 1.08], "Al30": [0.45, 1.93, 9.69], "Mg31": [7.06, 9.34, 1.25], "Mg32": [1.3, 8.36, 2.09], "Mg33": [7.19, 3.07, 5.45], "Mg34": [5.02, 8.3, 9.54], "Mg35": [2.17, 4.36, 9.06], "Mg36": [2.09, 2.47, 3.36], "Mg37": [4.05, 5.4, 6.24], "Mg38": [6.93, 9.64, 4.4], "Mg39": [0.44, 4.18, 1.06], "Mg40": [4.25, 7.99, 2.67], "Mg41": [4.82, 2.73, 8.03], "Mg42": [2.34, 0.21, 0.55], "Mg43": [2.3, 10.03, 4.06], "Mg44": [2.82, 6.97, 0.18], "O45": [9.09, 5.72, 8.35], "O46": [3.42, 5.05, -0.1], "O47": [1.19, 6.08, 9.14], "O48": [3.03, 9.58, 2.22], "O49": [10.14, 7.71, 5.7], "O50": [7.15, 3.19, 1.75], "O51": [6.05, 5.21, 0.01], "O52": [2.13, 6.29, 6.5], "O53": [0.07, 0.75, 0.32], "O54": [0.87, 3.11, 7.97], "O55": [8.77, 2.72, 4.21], "O56": [1.8, 3.33, 5.32], "O57": [7.84, 7.93, 4.11], "O58": [1.18, 5.92, 4.21], "O59": [5.8, 6.38, 2.85], "O60": [5.37, 2.8, 6.18], "O61": [1.35, 0.5, 9.12], "O62": [10.02, 5.01, 6.24], "O63": [6.7, 9.49, 9.87], "O64": [6.29, 1.48, 4.11], "O65": [3.06, 1.74, 1.6], "O66": [0.76, 8.47, 8.05], "O67": [2.63, 6.87, 2.15], "O68": [5.97, 6.66, 8.73], "O69": [1.65, 8.66, 0.1], "O70": [5.64, 9.43, 2.85], "O71": [3.16, 1.57, 7.33], "O72": [8.26, 0.61, 2.05], "O73": [6.42, 1.73, 8.91], "O74": [8.63, 5.62, 2.92], "O75": [0.89, 8.78, 4.16], "O76": [5.43, 9.94, 5.75], "O77": [9.87, 8.18, 2.36], "O78": [3.94, -0.04, 9.73], "O79": [4.83, 7.7, 0.66], "O80": [3.22, 8.86, 7.28], "O81": [6.76, 4.44, 4.1], "O82": [4.64, 3.85, 2.01], "O83": [7.59, 6.01, 5.95], "O84": [9.02, 10.15, 4.85], "O85": [0.5, 1.07, 3.29], "O86": [0.56, 0.92, 6.05], "O87": [10.03, 6.04, 0.49], "O88": [8.81, 0.24, 8.41], "O89": [9.7, 3.21, 1.79], "O90": [2.01, 4.08, 2.23], "O91": [7.96, 8.05, 7.43], "O92": [8.31, 2.92, 7.04], "O93": [5.66, 0.99, 1.31], "O94": [7.58, 7.48, 1.01], "O95": [4.03, 4.53, 8.05], "O96": [3.52, 1.23, 4.17], "O97": [3.22, 8.22, 4.66], "O98": [5.18, 7.06, 6.16], "O99": [3.52, 7.06, 9.07], "O100": [1.53, 3.05, 10.5], "O101": [9.43, 8.31, 9.82], "O102": [4.6, 2.6, 10.32], "O103": [3.79, 5.1, 4.29], "O104": [9.31, 2.89, 9.31], "Rh105": [10.09, 9.68, 6.64]}}, "gap_in_hse06_ev": 5.07, "gap_in_r2scan_ev": 3.99, "levels": [{"charges": "+2/+1", "above_valence_edge_in_hse06_ev": 0.44, "below_conduction_edge_in_hse06_ev": 4.63, "above_valence_edge_in_r2scan_ev": -0.1}, {"charges": "+1/0", "above_valence_edge_in_hse06_ev": 2.28, "below_conduction_edge_in_hse06_ev": 2.79, "above_valence_edge_in_r2scan_ev": 1.55}, {"charges": "0/−1", "above_valence_edge_in_hse06_ev": 3.67, "below_conduction_edge_in_hse06_ev": 1.4, "above_valence_edge_in_r2scan_ev": 2.82}], "vertical_levels": [{"from_charge": "+2", "to_charge": "+1", "above_valence_edge_in_hse06_ev": 1.57, "below_conduction_edge_in_hse06_ev": 3.5}, {"from_charge": "+1", "to_charge": "+2", "above_valence_edge_in_hse06_ev": -0.58, "below_conduction_edge_in_hse06_ev": 5.65, "notes_on_hse06": ["Here it lies within the valence band."]}, {"from_charge": "+1", "to_charge": "0", "above_valence_edge_in_hse06_ev": 4.48, "below_conduction_edge_in_hse06_ev": 0.58}, {"from_charge": "0", "to_charge": "+1", "above_valence_edge_in_hse06_ev": 0.27, "below_conduction_edge_in_hse06_ev": 4.8}, {"from_charge": "0", "to_charge": "−1", "above_valence_edge_in_hse06_ev": 5.14, "below_conduction_edge_in_hse06_ev": -0.07, "notes_on_hse06": ["Here it lies within the conduction band."]}, {"from_charge": "−1", "to_charge": "0", "above_valence_edge_in_hse06_ev": 1.97, "below_conduction_edge_in_hse06_ev": 3.1}], "u_by_charge_in_hse06_ev": {"+1": 1.85, "0": 1.39}, "states_in_hse06": [{"charge": "+2", "unpaired_electrons": 1, "carriers": "on or beside the defect", "lowest_of_the_charges_tried_at_fermi_levels": "below 0.44 eV", "formation_energy_in_r2scan_ev": 4.53, "correction_included_in_hse06_ev": 1.13, "bonds_of_the_added_Rh": "O at 1.88, O at 1.97, O at 2.02, O at 2.04, O at 2.07, O at 2.18 Å", "atoms_with_most_spin": [{"atom": "Rh105", "spin": 0.55}, {"atom": "O66", "spin": 0.34, "from_the_added_atom_angstrom": 1.9, "bonds": "Rh at 1.88, Al at 1.89, Al at 1.91 Å"}], "other_minima": [{"uncorrected_energy_over_this_in_hse06_ev": 1.11, "unpaired_electrons": 3}], "unpaired_electrons_tried_in_either_method": [1, 3, 5], "starts": {"HSE06": 2, "r²SCAN": 20}, "largest_force_ev_per_angstrom": 0.015, "relaxed_positions_of_atoms_that_moved_over_0.15_angstrom": {"Al1": [1.86, 7.41, 5.13], "Al2": [9.16, 6.93, 1.83], "Al9": [8.97, 6.5, 6.82], "Al24": [9.49, 8.5, 4.24], "Mg32": [1.37, 8.33, 1.84], "Mg37": [4.13, 5.18, 6.21], "O49": [9.86, 7.74, 5.91], "O66": [0.82, 8.6, 7.96], "O69": [1.72, 8.67, -0.05], "O73": [6.45, 1.63, 8.8], "O75": [0.92, 8.91, 4.95], "O77": [10.12, 8.18, 2.62], "O86": [0.36, 1.09, 6.21], "O87": [10.17, 6.17, 0.6], "O88": [8.91, 0.15, 8.27], "O91": [7.83, 7.95, 7.5], "O94": [7.7, 7.53, 1.1], "O97": [3.31, 8.25, 4.54], "Rh105": [10.32, 9.63, 6.45]}}, {"charge": "+1", "unpaired_electrons": 0, "carriers": "on or beside the defect", "lowest_of_the_charges_tried_at_fermi_levels": "above 0.44 eV and below 2.28 eV", "formation_energy_in_r2scan_ev": 4.42, "correction_included_in_hse06_ev": 0.34, "bonds_of_the_added_Rh": "O at 1.99, O at 2.01, O at 2.06, O at 2.08, O at 2.12, O at 2.22 Å", "other_minima": [{"uncorrected_energy_over_this_in_hse06_ev": 0.74, "unpaired_electrons": 2}], "unpaired_electrons_tried_in_either_method": [0, 2, 4], "starts": {"HSE06": 2, "r²SCAN": 17}, "largest_force_ev_per_angstrom": 0.031, "relaxed_positions_of_atoms_that_moved_over_0.15_angstrom": {"Al1": [1.77, 7.45, 5.19], "Al2": [9.14, 6.93, 1.83], "Al9": [9.0, 6.5, 6.82], "Al24": [9.5, 8.51, 4.26], "Mg32": [1.36, 8.33, 1.86], "O49": [9.92, 7.69, 5.89], "O75": [0.88, 8.93, 4.89], "O77": [10.1, 8.18, 2.62], "O86": [0.37, 1.13, 6.2], "O87": [10.13, 6.15, 0.61], "O88": [8.89, 0.15, 8.31], "O91": [7.85, 7.94, 7.5], "O94": [7.68, 7.53, 1.11], "Rh105": [10.28, 9.65, 6.42]}}, {"charge": "0", "unpaired_electrons": 1, "carriers": "on or beside the defect", "lowest_of_the_charges_tried_at_fermi_levels": "above 2.28 eV and below 3.67 eV", "formation_energy_in_r2scan_ev": 5.97, "bonds_of_the_added_Rh": "O at 2.01, O at 2.06, O at 2.18, O at 2.21, O at 2.48 Å", "atoms_with_most_spin": [{"atom": "Rh105", "spin": 0.87}], "other_minima": [{"uncorrected_energy_over_this_in_hse06_ev": 0.55, "unpaired_electrons": 3}], "unpaired_electrons_tried_in_either_method": [1, 3], "starts": {"HSE06": 2, "r²SCAN": 20}, "largest_force_ev_per_angstrom": 0.014, "relaxed_positions_of_atoms_that_moved_over_0.15_angstrom": {"O66": [0.64, 8.33, 8.16], "O86": [0.76, 0.96, 5.85], "O88": [8.84, 0.28, 8.56], "Rh105": [9.9, 9.4, 6.68]}}, {"charge": "−1", "unpaired_electrons": 2, "carriers": "on or beside the defect", "lowest_of_the_charges_tried_at_fermi_levels": "above 3.67 eV", "formation_energy_in_r2scan_ev": 8.79, "correction_included_in_hse06_ev": 0.05, "bonds_of_the_added_Rh": "O at 2.21, O at 2.33, O at 2.34, O at 2.37 Å", "atoms_with_most_spin": [{"atom": "Rh105", "spin": 1.73}], "other_minima": [{"uncorrected_energy_over_this_in_hse06_ev": 0.07, "unpaired_electrons": 0}], "unpaired_electrons_tried_in_either_method": [0, 2, 4], "starts": {"HSE06": 3, "r²SCAN": 15}, "largest_force_ev_per_angstrom": 0.01, "relaxed_positions_of_atoms_that_moved_over_0.15_angstrom": {"O49": [10.14, 7.56, 5.56], "O66": [0.69, 8.29, 8.19], "O84": [8.95, 10.2, 4.59], "O86": [0.77, 0.97, 5.8], "O88": [8.84, 0.31, 8.82], "Rh105": [9.89, 9.63, 6.64]}}]}